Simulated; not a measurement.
{"formula": "MnFeSi2", "space_group": "P4/mmm", "property": "electric field gradients and quadrupole couplings", "method": {"name": "r²SCAN", "program": "dft", "known_error": "In our tests on 74 crystals, none a known magnet or with a U, 83 quadrupole couplings lay typically 10% from the measured ones, but small ones can be far off, and in four salts with nearly degenerate d orbitals Fe's Mössbauer splittings were mostly 1.6 to 3 times too large."}, "notes": ["The gradients are for atoms at rest. Vzz is the tensor's principal value of largest size. A coupling is the size of eQVzz/h, for the isotope's tabulated quadrupole moment Q (Stone, IAEA, INDC(NDS)-0833, 2021).", "The gradients are those of the magnetic state, whose order, uneven filling of the orbitals or slight distortion can give a site a gradient or an asymmetry that the structure's symmetry forbids. Where it makes a site's atoms differ, the largest is given. An NQR line leaves out the hyperfine field of that order, which would split it.", "The remaining notes are on the crystal's structure and ground state.", "r²SCAN puts the magnetic metals Cr, Fe and Co too low in energy beside many of their compounds, so one that has been made can seem unstable, most of all where that element is among its competing phases.", "r²SCAN can give a metal moments that are too large, or that the real one lacks, and can choose the wrong order."], "caution": "Some of these results are doubtful; see the notes after them.", "structure": {"cell": {"a": 2.748, "c": 5.508}, "sites": [["Mn", "1a", 0, 0, 0], ["Fe", "1b", 0, 0, 0.5], ["Si", "2h", 0.5, 0.5, 0.251]], "relaxed_in": "r²SCAN", "starting_structure": "a calculated one from the Alexandria database"}, "values": {"sites": {"Mn": {"Vzz_1e21_V_per_m2": 2.74, "asymmetry": 0.0, "Vzz_axis": "along c", "isotope": "55Mn", "quadrupole_coupling_size_MHz": 21.9, "highest_NQR_line_MHz": 6.56}, "Fe": {"Vzz_1e21_V_per_m2": -0.79, "asymmetry": 0.0}, "Si": {"Vzz_1e21_V_per_m2": 0.0}}}, "ground_state": {"method": "r²SCAN", "program": "dft", "energy_above_hull_meV_per_atom": 123, "magnetic_order": "ferromagnetic"}, "notes_on_the_results": {"notes": ["By Löwdin's projections, Mn's d orbitals hold 6.27 electrons, and dxy + dx²−y² − (dxz + dyz)/2 − dz² is +0.07, with z along the axis of Vzz. These counts move charge from anions to cations, so they compare only between sites with like neighbours, and to about 0.03 electron. A positive imbalance makes Vzz more positive, but uneven p orbitals, which aren't counted, often outweigh it.", "At Si, Vzz is under 0.005 in size, and is counted as zero.", "At Fe, a coarser mesh of k-points may change the gradient by up to a quarter, or by 0.04 × 10²¹ V/m² where it is small.", "The remaining notes are on the crystal's structure and ground state.", "Another structure of this formula, one from the Materials Project in space group P2_1, lies 86 meV per atom below the crystal."]}, "run_times": {"this_property": ["r²SCAN single point with electric field gradients, 2 runs (4 atoms, spin-polarised): 27 s (9,000 k-points) and 80 s (23,548 k-points) on 16 vCPUs (AMD EPYC).", "r²SCAN single point (4 atoms, 5,184 k-points, spin-polarised): 68 s on 4 vCPUs (AMD EPYC).", "Together these used 33 vCPU-minutes."]}}